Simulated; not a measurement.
{"material": "amorphous Y₀.₆Si₀.₄O₁.₇ on GaN", "family": "amorphous insulators on GaN and silicon carbide", "design": {"channel": "GaN", "host": "Y", "guest": "Si", "share": 0.4, "nitrogen": 0}, "what": "band alignment of amorphous Y₀.₆Si₀.₄O₁.₇ on GaN(0001)", "method": "The line-up is the mean of 10 stacks in r²SCAN, and the insulator's edges are the median of 6 vibrating cells in dielectric-dependent PBE0. All were quenched with the learned potential PET-MAD. The channel's edges are HSE06's, with spin–orbit coupling. The code is our DFT code, but for the channel's lattice and spin–orbit shift and the permittivity, which are VASP's. The interfaces are abrupt, with no interlayer. A stack has a gap if r²SCAN gives it over 0.3 eV at its one k-point. The others are averaged in, and the barriers are unsound if they are the majority. The optical permittivity is from r²SCAN in VASP.", "check_against_measurements": {"summary": "Barriers for holes were compared with 18 photoemission values from three groups, mostly of simple oxides on GaN. A change of insulator within one group's values was 0.63 eV off, against 1.03 eV for predicting no change, but among the metal oxides alone it was hardly better than predicting no change. Barriers for electrons failed the same check (1.6 eV off, no better than no change), and oxynitrides, the interface's own dipole and the other properties are unchecked.", "properties": {"barrier for holes": {"bar": "missed, with an error in a change of 0.63 eV, where 0.5 was allowed and predicting no change gives 1.03", "least_change_taken_as_resolved": "0.65 eV"}}, "failed": {"barrier for electrons": "an error in a change of 1.63 eV, against a bar of 0.50 and 1.60 for predicting no change"}}, "known_limit": "Against 12 measured cases on GaN and SiC, ten of this method's conduction edges were within about 0.8 eV, as often high as low. MgO's was about 3 eV too low, and that of an oxide of Al and Ti 1.5 eV too high. So a change in the barrier for electrons between insulators was no better than predicting none.", "caveats": ["By our own rule, a cell is partly crystallised if its cations' strongest Bragg peak is over half a perfect crystal's. Glassy ones have 0.15 to 0.4 of it, and some lie between.", "The hybrid's gaps of these glasses can miss those of real films by about 2 eV either way. Silica's is 9.9 eV against a measured 8.9 (Afanas'ev and Stesmans, 2000), and MgO's barriers on GaN are 2.3 eV for holes and 0.1 for electrons, against a measured 1.2 and 2.8 (Supardan and colleagues, 2019)."], "percent_of_stacks_with_a_gap": 100.0, "channel_gap_ev": 3.154, "values": {"electron_barrier_ev": 2.415, "hole_barrier_ev": 1.338, "insulator_gap_ev": 6.907, "density_g_cm3": 4.061, "optical_permittivity": 3.127}, "standard_errors_of_sampling": {"electron_barrier_ev": 0.09, "hole_barrier_ev": 0.084, "insulator_gap_ev": 0.082, "density_g_cm3": 0.034, "optical_permittivity": 0.029}, "partly_crystallised_but_counted_with_the_rest": {"stacks": "0 of 10", "cells_of_the_glass": "0 of 6"}, "definitions": "The barrier for holes is the channel's valence edge less the insulator's, and that for electrons is the insulator's conduction edge less the channel's. By our own rule, the glass's valence edge passes over one filled level for every 20 anions, which in oxides usually puts it 0.2 to 0.7 eV under the highest, and with nitrogen can put it further. Its conduction edge passes over up to as many empty levels that are spread over fewer than ten atoms.", "run_times": ["r²SCAN and HSE06 on the channel's crystal in our DFT code (4 atoms): 11 s on 16 vCPUs (Intel Xeon).", "melt, quench and vibrations of the glass with PET-MAD, 6 runs (108 atoms): 786 to 2,354 s each on 4 vCPUs (AMD EPYC, Intel Xeon).", "r²SCAN relaxation of the glass in our DFT code, 6 runs (108 atoms): 112 to 362 s each on 16 vCPUs (AMD EPYC, Intel Xeon).", "levels of the glass in our DFT code, once with HSE06 and twice with dielectric-dependent PBE0, 6 runs (108 atoms): 221 to 355 s each on 16 vCPUs (AMD EPYC, Intel Xeon).", "melt and quench of the insulator on the channel with PET-MAD, 10 runs (285 atoms): 1,086 to 1,793 s each on 16 vCPUs (AMD EPYC).", "r²SCAN relaxation of the stack in our DFT code, 10 runs (375 atoms): 290 to 603 s each on 16 vCPUs (AMD EPYC, Intel Xeon)."]}